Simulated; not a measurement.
{"formula": "Rb3GeF7", "space_group": "R-3m", "property": "band gap", "method": {"name": "HSE06, without phonons or spin–orbit coupling, but for the values that name the coupling", "program": "dft"}, "caution": "The crystal's structure or ground state is in some doubt; see the notes after the results.", "structure": {"cell": {"a": 8.016, "c": 10.888}, "sites": [["Rb", "9d", 0.5, 0, 0.5], ["Ge", "3b", 0, 0, 0.5], ["F", "3a", 0, 0, 0], ["F", "18h", 0.1068, 0.8932, 0.5941]], "relaxed_in": "r²SCAN", "starting_structure": "a calculated one from the Alexandria database"}, "values": {"band_gap_eV": 6.56, "gap_type": "direct", "valence_top_at": "Γ", "conduction_bottom_at": "Γ", "least_direct_gap_eV": 6.56, "band_gap_with_spin_orbit_eV": 6.55}, "ground_state": {"method": "r²SCAN", "program": "dft", "energy_above_hull_meV_per_atom": 26, "band_gap_eV": 5.25, "magnetic_order": "none"}, "notes_on_the_results": {"notes": ["The gap with spin–orbit coupling is HSE06's, less the 0.01 eV that the coupling takes from the gap in r²SCAN on this structure.", "The remaining notes are on the crystal's structure and ground state.", "The crystal's relaxation began in space group Cm with 11 atoms in the primitive cell, and ended within 0.03 Å of the higher symmetry of space group R-3m.", "The crystal lies 26 meV per atom above another structure of this formula, one from the Materials Project in space group P4/mbm."], "on_the_method": {"known_error": "In our tests on 19 halides to which it gave over 6 eV, HSE06 was 2 eV narrower than the measured gap on average."}}, "run_times": {"this_property": ["HSE06 single point (11 atoms, 32 k-points): 10 s on 16 vCPUs (Intel Xeon).", "r²SCAN+SOC single point with band energies (11 atoms, 54 k-points, with a search for the band edges over many further k-points): 11 s on 16 vCPUs (Intel Xeon).", "Together these used 5.6 vCPU-minutes.", "Of these, the runs added for a study of the band edges with spin–orbit coupling (methods run: r²SCAN+SOC) used 2.9 vCPU-minutes.", "A calculation may also rest on runs that weren't added for it."]}}